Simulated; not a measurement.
{"title": "Re dissolved in HfB₂", "series": ["Guests in HfB₂, between the sites", "Guests in HfB₂, on the Hf site", "Re in conducting borides, oxides and phosphides, between the sites", "Re in conducting borides, oxides and phosphides, on a metal's site"], "method": "Plane-wave PAW DFT in our DFT code, in a neutral periodic cell of the ideal crystal, of fixed size, at 0 K, with no zero-point energy or spin–orbit coupling. The learned potential PET-OMat-S 1.0 proposed starting structures, and gives none of the values. r²SCAN relaxed them with quicker settings: a 2×2×2 k-mesh, a smearing of 0.2 eV, coarser grids, larger cores for a host's late metals, and plane waves that fade out around 390 eV. r²SCAN's energies are single points at those structures, on a 5×5×5 mesh (interpolated from a coarser one) with that cutoff at 450 eV and a search for lower electronic and magnetic states, and are extrapolated from a smearing of 0.1 eV to none. PBEsol, RPBE and optB86b-vdW gave single points on the coarse mesh, with spin only where r²SCAN has moments and with those structures stretched to each one's own lattice, and take r²SCAN's correction for the mesh.", "definitions": "A solution energy is that of putting one guest atom in the crystal, and is positive where that costs energy. The guest comes from hexagonal close-packed Re. A removed host atom goes to a reservoir at either of two limits. Each is where the host meets that pure element (hexagonal close-packed Hf; α-rhombohedral B) or, if that comes first, where the other element's vacancies cost nothing. Each method has its own limits, which are named as in r²SCAN. These are outer bounds, which ignore antisites, the host's other compounds and any that the guest would form. A relaxation volume is by how much the defect would swell the crystal at a fixed shape (which the bulk modulus also assumes), from the cell's pressure. The strain energy is roughly what that swelling would take off the solution energy, and hasn't been taken off. A route's highest saddle includes the making of any vacancy, and so is its activation energy in equilibrium, along its easiest direction. Routes and sites that aren't listed aren't compared, and may be lower.", "known_errors": "These solution energies haven't been checked against measurements. Interstitials' barriers in compounds haven't been checked against measurements. In compounds, activation energies were on average 51% off the measured ones, and 9 of 10 were too high. That misses our mark for the values. In tests, a final mesh 1.6 times as dense moved 9 solution energies by 0.03 eV on average (0.9% of their size, and 0.06 eV at most). Cells of twice the size moved 15 solution energies by 0.05 eV on average (1.4% of their size, and 0.19 eV at most). VASP in our DFT code's place moved 9 solution energies by 0.01 eV on average (0.3% of their size, and 0.03 eV at most).", "doubts": ["Some of these results are doubtful; see the notes after them."], "host": {"name": "HfB₂", "structure": "AlB₂ type", "space_group": "P6/mmm (191)", "r²SCAN lattice constants, Å": [3.137, 3.137, 3.479], "r²SCAN bulk modulus, GPa": 258, "supercell": "192 sites, at least 12.55 Å from their images", "formation energy, eV per atom": {"r²SCAN": -1.07, "PBEsol": -1.08, "RPBE": -0.98, "optB86b-vdW": -1.04}, "r²SCAN mean Bader charges, e": {"Hf": 1.69, "B": -0.85}, "r²SCAN chemical potentials, in eV from the pure elements'": {"Hf-rich": {"Hf": 0.0, "B": -1.6}, "B-rich": {"Hf": -3.21, "B": 0.0}}}, "sites": {"on the Hf site": {"solution energy, eV": {"against pure Hf": {"r²SCAN": 4.21, "PBEsol": 4.02, "RPBE": 3.89, "optB86b-vdW": 4.02}, "Hf-rich": {"r²SCAN": 4.21, "PBEsol": 4.02, "RPBE": 3.89, "optB86b-vdW": 4.02}, "B-rich": {"r²SCAN": 1.0, "PBEsol": 0.78, "RPBE": 0.96, "optB86b-vdW": 0.9}}, "agreement": "r²SCAN, PBEsol, RPBE and optB86b-vdW put its value against pure Hf from 3.89 to 4.21 eV, a spread of 8% of r²SCAN's value.", "in r²SCAN": {"guest's nearest atoms' distances, Å": {"B": [2.49, 2.49, 2.5, 2.5, 2.5, 2.5, 2.5, 2.5, 2.5, 2.5, 2.5, 2.5], "Hf": [3.13, 3.13, 3.13, 3.13, 3.13, 3.13]}, "guest's Bader charge, e": 0.48, "guest's Bader volume, Å³": 15.0, "guest's moment, μB": 0.0, "relaxation volume, Å³": -4.8, "those distances in the perfect crystal, Å": {"B": [2.51, 2.51, 2.51, 2.51, 2.51, 2.51, 2.51, 2.51, 2.51, 2.51, 2.51, 2.51], "Hf": [3.14, 3.14, 3.14, 3.14, 3.14, 3.14]}, "guest's distance from the site, Å": 0.0, "largest move of a host atom, Å": 0.02, "strain energy of the fixed cell, eV": 0.01, "atoms around the guest (x y z from it, Å)": "B 1.55 -0.90 -1.74; B 0.00 -1.79 -1.74; B 0.00 1.79 -1.74; B -1.55 0.90 -1.74; B 0.00 -1.79 1.74; B 1.55 -0.90 1.74; B -1.55 0.90 1.74; B 0.00 1.79 1.74; B 1.55 0.90 -1.74; B -1.55 -0.90 -1.74; B -1.55 -0.90 1.74; B 1.55 0.90 1.74; Hf 1.56 -2.71 0.00; Hf -1.56 2.71 0.00; Hf 3.13 0.00 0.00; Hf -1.56 -2.71 0.00; Hf -3.13 0.00 0.00; Hf 1.56 2.71 0.00; Hf 0.00 0.00 -3.50; Hf 0.00 0.00 3.50"}}, "added, as an interstitial": {"solution energy, eV": {"r²SCAN": 12.01, "PBEsol": 12.18, "RPBE": 11.37, "optB86b-vdW": 11.79}, "agreement": "r²SCAN, PBEsol, RPBE and optB86b-vdW put it from 11.37 to 12.18 eV, a spread of 7% of r²SCAN's value.", "in r²SCAN": {"form": "The guest is on a site of B, 0.06 Å from its centre. Empty or shared site: B (1.8 Å from the guest). An atom of B (2.0 Å from the guest) lies off the sites, 1.49 Å from an atom of B. An atom of B (2.0 Å from the guest) lies off the sites, 1.49 Å from an atom of B.", "guest's nearest atoms' distances, Å": {"B": [2.01, 2.02, 2.06, 2.06]}, "guest's moment, μB": 0.0, "relaxation volume, Å³": 32.3, "atoms around the guest (x y z from it, Å)": "B -0.74 -1.87 0.00; B 0.75 -1.87 0.00; B -1.78 1.04 0.00; B 1.79 1.03 0.00; Hf 0.00 1.90 1.81; Hf 0.00 1.90 -1.81; Hf -1.70 -0.84 1.85; Hf -1.70 -0.84 -1.85; Hf 1.70 -0.84 -1.85; Hf 1.70 -0.84 1.85; B 1.62 2.78 0.00; B -1.61 2.79 0.00; B -3.24 0.07 0.00; B 3.25 0.07 0.00; B -1.91 -2.83 0.00; B 1.91 -2.83 0.00", "strain energy of the fixed cell, eV": 0.44}}}, "compared": {"Hf-rich": {"lowest of these sites": {"r²SCAN": "Hf site", "PBEsol": "Hf site", "RPBE": "Hf site", "optB86b-vdW": "Hf site"}, "each route's highest saddle over the guest on its lowest site, eV": {"as an interstitial": {"r²SCAN": 10.8, "PBEsol": 10.96, "RPBE": 10.39, "optB86b-vdW": 10.68}, "by Hf vacancies": {"r²SCAN": 9.84, "PBEsol": 10.63, "RPBE": 9.34, "optB86b-vdW": 9.97}}, "lowest of these routes": {"r²SCAN": "by Hf vacancies", "PBEsol": "by Hf vacancies", "RPBE": "by Hf vacancies", "optB86b-vdW": "by Hf vacancies"}}, "B-rich": {"lowest of these sites": {"r²SCAN": "Hf site", "PBEsol": "Hf site", "RPBE": "Hf site", "optB86b-vdW": "Hf site"}, "each route's highest saddle over the guest on its lowest site, eV": {"as an interstitial": {"r²SCAN": 14.01, "PBEsol": 14.19, "RPBE": 13.32, "optB86b-vdW": 13.8}, "by Hf vacancies": {"r²SCAN": 6.63, "PBEsol": 7.4, "RPBE": 6.41, "optB86b-vdW": 6.85}}, "lowest of these routes": {"r²SCAN": "by Hf vacancies", "PBEsol": "by Hf vacancies", "RPBE": "by Hf vacancies", "optB86b-vdW": "by Hf vacancies"}}}, "notes_on_the_results": {"doubts": ["The route as an interstitial has doubts, which its own record lists.", "The route by Hf vacancies has doubts, which its own record lists."]}, "run_times": ["r²SCAN relaxation of the perfect supercell, in our DFT code (192 atoms): 156 s on 16 vCPUs (AMD EPYC).", "r²SCAN single points at the full cutoff, on the fine mesh with a search for lower electronic states, and on the coarse mesh, in our DFT code (192 atoms): 1,682 s on 32 vCPUs (Intel Xeon).", "single points in PBEsol, RPBE, optB86b-vdW, in our DFT code (192 atoms): 279 s on 8 vCPUs (AMD EPYC).", "relaxations of a reference crystal or molecule in each functional, in our DFT code, 8 runs (2 to 36 atoms): 7 to 37 s each on 8 vCPUs (AMD EPYC).", "a search for single sites' forms with the learned potential PET-OMat-S 1.0, which only proposes structures (192 atoms): 144 s on 4 vCPUs (AMD EPYC).", "r²SCAN relaxations of one site, in our DFT code (192 atoms): 624 s on 8 vCPUs (AMD EPYC 9755).", "r²SCAN single points at the full cutoff, on the fine mesh with a search for lower electronic states, and on the coarse mesh, in our DFT code, 6 runs (192 to 193 atoms): 47 to 59 s each on one H100.", "single points in PBEsol, RPBE, optB86b-vdW, in our DFT code, 2 runs (192 to 193 atoms): 12 to 44 s each on one H100.", "a search for forms and paths with the learned potential PET-OMat-S 1.0, which only proposes structures (193 atoms): 3,054 s on 8 vCPUs (AMD EPYC).", "a stretch of the search for the lowest path, which is many r²SCAN relaxations and elastic bands, in our DFT code (193 atoms): 1,356 s on one H100."]}